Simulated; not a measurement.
{"formula": "ZnMoTeO6", "space_group": "P2_12_12", "property": "infrared spectrum", "method": {"name": "r²SCAN+rVV10, from the harmonic vibrations at Γ and the Born charges, with the response to a field in r²SCAN", "program": "dft", "known_error": "In our tests of r²SCAN on 200 measured infrared and Raman lines of 41 crystals, half of the frequencies were within 1.6% and nine in ten within 7%, soft ones worst, but no intensity was compared with a measurement."}, "notes": ["By symmetry, the optical modes are 12A, seen in Raman spectra alone; and 11B1 + 14B2 + 14B3, seen in both Raman and infrared spectra.", "Only a few kinds of bond are examined in naming a mode's motion, so it may also stretch others.", "The lines are at their harmonic, transverse frequencies. Stability away from Γ wasn't calculated. Intensities are areas, averaged over directions and for a mole of the formula as it's written. A relative one has the largest as 100, and is null where symmetry forbids the line. Brackets give the direction of the field that is absorbed. Only the main shares of the kinetic energy are given.", "The values leave out spin–orbit coupling.", "The remaining notes are on the crystal's structure and ground state.", "In a wide-gap oxide of Ti, V, Nb, Ta, Mo or W, the gap in r²SCAN+rVV10 is typically 0 to 15% below the measured edge of absorption, by our tests."], "structure": {"cell": {"a": 5.019, "b": 5.241, "c": 8.812}, "sites": [["Zn", "2a", 0, 0, 0.0237], ["Mo", "2b", 0, 0.5, 0.6892], ["Te", "2b", 0, 0.5, 0.2478], ["O", "4c", 0.1523, 0.2845, 0.5721], ["O", "4c", 0.2238, 0.6745, 0.1072], ["O", "4c", 0.2367, 0.1772, 0.2068]], "relaxed_in": "r²SCAN+rVV10", "starting_structure": "a measured one from the Crystallography Open Database"}, "values": {"infrared_active_lines": 39, "strongest_line_cm-1": 660, "its_intensity_km_per_mol": 1588, "total_intensity_km_per_mol": 8645, "highest_polar_longitudinal_frequency_cm-1": 982, "lines": [{"frequency_cm-1": 61, "symmetry": "B3 (∥ a)", "relative_intensity": 0, "raman_active": true, "kinetic_energy": "Mo 41%, Te 31%, O 22%"}, {"frequency_cm-1": 68, "symmetry": "B2 (∥ b)", "relative_intensity": 0, "raman_active": true, "kinetic_energy": "Te 52%, Mo 23%, O 22%"}, {"frequency_cm-1": 88, "symmetry": "B2 (∥ b)", "relative_intensity": 0, "raman_active": true, "kinetic_energy": "Mo 36%, Zn 31%, O 28%"}, {"frequency_cm-1": 101, "symmetry": "B3 (∥ a)", "relative_intensity": 3, "raman_active": true, "kinetic_energy": "O 45%, Te 23%, Mo 19%"}, {"frequency_cm-1": 109, "symmetry": "A", "relative_intensity": null, "raman_active": true, "kinetic_energy": "Mo 67%, O 25%"}, {"frequency_cm-1": 120, "symmetry": "A", "relative_intensity": null, "raman_active": true, "kinetic_energy": "O 73%, Zn 26%"}, {"frequency_cm-1": 123, "symmetry": "B3 (∥ a)", "relative_intensity": 1, "raman_active": true, "kinetic_energy": "O 66%, Te 21%"}, {"frequency_cm-1": 127, "symmetry": "B2 (∥ b)", "relative_intensity": 9, "raman_active": true, "kinetic_energy": "O 66%, Zn 30%"}, {"frequency_cm-1": 131, "symmetry": "B3 (∥ a)", "relative_intensity": 0, "raman_active": true, "kinetic_energy": "Zn 69%"}, {"frequency_cm-1": 134, "symmetry": "B1 (∥ c)", "relative_intensity": 2, "raman_active": true, "kinetic_energy": "Mo 44%, Te 22%, O 22%"}, {"frequency_cm-1": 141, "symmetry": "B2 (∥ b)", "relative_intensity": 2, "raman_active": true, "kinetic_energy": "O 48%, Zn 24%, Te 22%"}, {"frequency_cm-1": 149, "symmetry": "A", "relative_intensity": null, "raman_active": true, "kinetic_energy": "Te 68%, O 15%"}, {"frequency_cm-1": 152, "symmetry": "B3 (∥ a)", "relative_intensity": 0, "raman_active": true, "kinetic_energy": "O 52%, Zn 31%"}, {"frequency_cm-1": 168, "symmetry": "A", "relative_intensity": null, "raman_active": true, "kinetic_energy": "Zn 49%, O 32%, Te 17%"}, {"frequency_cm-1": 168, "symmetry": "B2 (∥ b)", "relative_intensity": 0, "raman_active": true, "kinetic_energy": "Zn 54%, Te 19%, Mo 18%"}, {"frequency_cm-1": 174, "symmetry": "B3 (∥ a)", "relative_intensity": 4, "raman_active": true, "kinetic_energy": "O 76%, Zn 22%"}, {"frequency_cm-1": 189, "symmetry": "B1 (∥ c)", "relative_intensity": 1, "raman_active": true, "kinetic_energy": "O 88%"}, {"frequency_cm-1": 192, "symmetry": "B2 (∥ b)", "relative_intensity": 0, "raman_active": true, "kinetic_energy": "O 78%"}, {"frequency_cm-1": 231, "symmetry": "B1 (∥ c)", "relative_intensity": 3, "raman_active": true, "kinetic_energy": "Zn 56%, Te 28%, O 15%"}, {"frequency_cm-1": 234, "symmetry": "B3 (∥ a)", "relative_intensity": 15, "raman_active": true, "kinetic_energy": "O 55%, Te 34%"}, {"frequency_cm-1": 237, "symmetry": "B2 (∥ b)", "relative_intensity": 28, "raman_active": true, "kinetic_energy": "O 47%, Te 27%, Zn 21%"}, {"frequency_cm-1": 247, "symmetry": "B3 (∥ a)", "relative_intensity": 34, "raman_active": true, "kinetic_energy": "O 38%, Zn 26%, Te 21%"}, {"frequency_cm-1": 255, "symmetry": "B2 (∥ b)", "relative_intensity": 49, "raman_active": true, "kinetic_energy": "O 66%, Te 17%"}, {"frequency_cm-1": 282, "symmetry": "A", "relative_intensity": null, "raman_active": true, "kinetic_energy": "O 95%"}, {"frequency_cm-1": 295, "symmetry": "B1 (∥ c)", "relative_intensity": 9, "raman_active": true, "kinetic_energy": "O 90%"}, {"frequency_cm-1": 301, "symmetry": "A", "relative_intensity": null, "raman_active": true, "kinetic_energy": "O 96%"}, {"frequency_cm-1": 304, "symmetry": "B3 (∥ a)", "relative_intensity": 0, "raman_active": true, "kinetic_energy": "O 89%"}, {"frequency_cm-1": 322, "symmetry": "B2 (∥ b)", "relative_intensity": 4, "raman_active": true, "kinetic_energy": "O 94%"}, {"frequency_cm-1": 328, "symmetry": "B1 (∥ c)", "relative_intensity": 5, "raman_active": true, "kinetic_energy": "O 97%"}, {"frequency_cm-1": 350, "symmetry": "B2 (∥ b)", "relative_intensity": 16, "raman_active": true, "kinetic_energy": "O 89%"}, {"frequency_cm-1": 350, "symmetry": "B3 (∥ a)", "relative_intensity": 19, "raman_active": true, "kinetic_energy": "O 82%, Mo 17%"}, {"frequency_cm-1": 370, "symmetry": "A", "relative_intensity": null, "raman_active": true, "kinetic_energy": "O 93%"}, {"frequency_cm-1": 375, "symmetry": "A", "relative_intensity": null, "raman_active": true, "kinetic_energy": "O 98%"}, {"frequency_cm-1": 386, "symmetry": "B1 (∥ c)", "relative_intensity": 1, "raman_active": true, "kinetic_energy": "O 97%"}, {"frequency_cm-1": 397, "symmetry": "B1 (∥ c)", "relative_intensity": 0, "raman_active": true, "kinetic_energy": "O 91%"}, {"frequency_cm-1": 402, "symmetry": "B2 (∥ b)", "relative_intensity": 26, "raman_active": true, "kinetic_energy": "O 75%, Mo 18%"}, {"frequency_cm-1": 432, "symmetry": "B3 (∥ a)", "relative_intensity": 17, "raman_active": true, "kinetic_energy": "O 86%"}, {"frequency_cm-1": 477, "symmetry": "A", "relative_intensity": null, "raman_active": true, "kinetic_energy": "O 99%"}, {"frequency_cm-1": 509, "symmetry": "B1 (∥ c)", "relative_intensity": 0, "raman_active": true, "kinetic_energy": "O 99%"}, {"frequency_cm-1": 612, "symmetry": "B2 (∥ b)", "relative_intensity": 8, "raman_active": true, "kinetic_energy": "O 82%"}, {"frequency_cm-1": 633, "symmetry": "B3 (∥ a)", "relative_intensity": 2, "raman_active": true, "kinetic_energy": "O 88%"}, {"frequency_cm-1": 657, "symmetry": "B1 (∥ c)", "relative_intensity": 53, "raman_active": true, "kinetic_energy": "O 91%"}, {"frequency_cm-1": 660, "symmetry": "B3 (∥ a)", "relative_intensity": 100, "raman_active": true, "kinetic_energy": "O 84%", "motion": "stretches Mo–O"}, {"frequency_cm-1": 683, "symmetry": "B2 (∥ b)", "relative_intensity": 53, "raman_active": true, "kinetic_energy": "O 89%"}, {"frequency_cm-1": 714, "symmetry": "A", "relative_intensity": null, "raman_active": true, "kinetic_energy": "O 93%"}, {"frequency_cm-1": 781, "symmetry": "B1 (∥ c)", "relative_intensity": 7, "raman_active": true, "kinetic_energy": "O 92%", "motion": "stretches Mo–O"}, {"frequency_cm-1": 787, "symmetry": "A", "relative_intensity": null, "raman_active": true, "kinetic_energy": "O 91%", "motion": "stretches Mo–O"}, {"frequency_cm-1": 903, "symmetry": "B2 (∥ b)", "relative_intensity": 39, "raman_active": true, "kinetic_energy": "O 81%, Mo 19%", "motion": "stretches Mo–O"}, {"frequency_cm-1": 914, "symmetry": "B3 (∥ a)", "relative_intensity": 20, "raman_active": true, "kinetic_energy": "O 81%, Mo 19%", "motion": "stretches Mo–O"}, {"frequency_cm-1": 968, "symmetry": "B1 (∥ c)", "relative_intensity": 12, "raman_active": true, "kinetic_energy": "O 92%", "motion": "stretches Mo–O"}, {"frequency_cm-1": 975, "symmetry": "A", "relative_intensity": null, "raman_active": true, "kinetic_energy": "O 90%", "motion": "stretches Mo–O"}]}, "ground_state": {"method": "r²SCAN+rVV10", "program": "dft", "energy_above_hull_meV_per_atom": 13, "magnetic_order": "none"}, "notes_on_the_results": {"notes": ["The Born charges, as means over directions and each element's atoms, are 2.52 for Zn, 5.00 for Mo, 4.83 for Te and −2.06 for O. A line's dipole needn't follow from the mean Born charges, since their principal values run from 3.76 to 6.18 for Mo, from 3.01 to 6.96 for Te and from −5.56 to −0.55 for O."]}, "run_times": {"this_property": ["r²SCAN+rVV10 finite-difference Γ-point phonons with their ground state (18 atoms, 48 k-points): 71 s on 16 vCPUs (AMD EPYC).", "r²SCAN DFPT permittivity and Born charges with their ground state (18 atoms, 48 k-points, further k-points of its own for the field's response): 14 s on 16 vCPUs (AMD EPYC).", "Together these used 23 vCPU-minutes."]}}